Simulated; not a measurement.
{"formula": "K4Be3O5", "space_group": "C2/c", "property": "band gap", "method": {"name": "HSE06, without phonons or spin–orbit coupling, but for the values that name the coupling", "program": "dft", "known_error": "In our tests on four oxides of alkali or alkaline-earth metals to which it gave over 4 eV, HSE06 was 1.0 to 1.7 eV narrower than the measured band gap."}, "notes": ["HSE06's band edges were sought on its k-mesh, at points where the ground state's bands lie at or near their edges, and where its own levels pointed to a narrower gap. So a place that symmetry doesn't fix is usually taken from those bands, and is only rough.", "Coordinates of k are in the reciprocal axes of the conventional cell.", "In hindsight, the tests on four oxides probably overstate HSE06's error by about a fifth, since for Li₂O and CaO they set its indirect gap against a measured one that is probably direct. With its direct gaps for those two, HSE06 is about 0.8 to 1.35 eV too narrow."], "structure": {"cell": {"a": 10.28, "b": 7.214, "c": 10.733, "beta": 118.1}, "sites": [["K", "8f", 0.1659, 0.107, 0.0937], ["K", "8f", 0.1726, 0.4203, 0.5767], ["Be", "4e", 0, 0.2314, 0.25], ["Be", "4e", 0, 0.5197, 0.25], ["Be", "4e", 0, 0.8096, 0.25], ["O", "4e", 0, 0.021, 0.25], ["O", "8f", 0.052, 0.324, 0.8783], ["O", "8f", 0.1274, 0.3609, 0.2672]], "relaxed_in": "r²SCAN", "starting_structure": "a calculated one from the Materials Project"}, "values": {"band_gap_eV": 4.86, "gap_type": "indirect", "valence_top_at": "near k = (0.51, 0, −0.72)", "conduction_bottom_at": "Γ", "least_direct_gap_eV": 4.92, "least_direct_gap_at": "Γ", "band_gap_with_spin_orbit_eV": 4.86}, "ground_state": {"method": "r²SCAN", "program": "dft", "energy_above_hull_meV_per_atom": 0, "band_gap_eV": 3.92, "magnetic_order": "none"}, "notes_on_the_results": {"notes": ["Spin–orbit coupling doesn't change the gap in r²SCAN on this structure, and so is taken not to change HSE06's."]}, "run_times": {"this_property": ["HSE06 single point with band energies (24 atoms, 15 k-points, bands at 6 k-points): 25 s on 16 vCPUs (AMD EPYC).", "r²SCAN+SOC single point with band energies (24 atoms, 40 k-points, with a search for the band edges over many further k-points): 22 s on 16 vCPUs (AMD EPYC).", "Together these used 13 vCPU-minutes.", "Of these, the runs added for a study of the band edges with spin–orbit coupling (methods run: r²SCAN+SOC) used 5.9 vCPU-minutes.", "A calculation may also rest on runs that weren't added for it."]}}